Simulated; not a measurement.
{"formula": "BaLa2Rh", "space_group": "R3m", "property": "relaxed structure and formation energy", "method": {"name": "r²SCAN", "program": "dft", "known_error": "On alloys and other crystals with few anions or none in our tests, it missed measured formation enthalpies by 0.05 eV per atom and volumes by 1.5% on average. Its competing phases and elements may have used any of our builds. Put on one zero, their energies agreed within 0.13 meV per atom in nine of ten, but about one magnetic run in fifty ended in another state."}, "notes": ["A learned potential took the relaxation's first steps, and DFT finished it. No distortion of lower symmetry was looked for, except any that an order of spins or orbitals brings, so the crystal may be unstable against one.", "In our tests the cohesive energies of 22 transition metals missed by 0.4 eV per atom on average, and a compound carries its elements' errors in proportion.", "The states at the Fermi level are averaged over about 0.1 eV.", "A label such as La1 counts that element's sites, in the structure's order.", "The formation energy is relative to bcc Ba, double hcp La and fcc Rh."], "values": {"formation_energy_eV_per_atom": -0.441, "cohesive_energy_eV_per_atom": 4.28, "band_gap_eV": 0.0, "states_at_fermi_level_per_eV_per_atom": 0.75, "unenhanced_sommerfeld_coefficient_mJ_per_K2_per_mol_of_atoms": 1.76, "density_g_per_cm3": 5.36, "volume_Å3_per_atom": 40.14, "magnetic_order": "antiferromagnetic", "kind_of_order_is_decided_in_this_method": true, "net_moment_μB_per_formula_unit": 0.0, "dimensions_of_bonding": 3, "is_polar": true, "nearest_neighbours_Å": {"La–Rh": 2.87, "Ba–La": 4.28}, "neighbours": {"Ba": "6 La (3 at 4.28 and 3 at 4.40 Å) and 6 Ba at 4.28 Å", "La1": "3 Rh at 2.87 Å, 9 La (3 at 3.86 and 6 at 4.28 Å) and 3 Ba at 4.28 Å", "La2": "3 Rh at 2.89 Å, 9 La (3 at 3.86 and 6 at 4.28 Å) and 3 Ba at 4.40 Å", "Rh": "6 La (3 at 2.87 and 3 at 2.89 Å) [octahedron, angles 84 to 96°]"}, "energy_above_hull_meV_per_atom": null}, "structure": {"cell": {"a": 4.284, "c": 30.314}, "sites": [["Ba", "3a", 0, 0, 0], ["La", "3a", 0, 0, 0.218], ["La", "3a", 0, 0, 0.4535], ["Rh", "3a", 0, 0, 0.8363]], "relaxed_in": "r²SCAN", "before_relaxation": {"source": "a calculated one from the Alexandria database", "space_group": "R3m", "cell": {"a": 4.255, "c": 30.376}, "sites": [["Ba", "3a", 0, 0, 0], ["La", "3a", 0, 0, 0.2181], ["La", "3a", 0, 0, 0.452], ["Rh", "3a", 0, 0, 0.8354]]}}, "notes_on_the_results": {"notes": ["The energy above the hull has no value, since the competing phases weren't searched for spins that no one atom holds, which could lower them too. Nor were the elements, so the formation energy may be too low.", "The spin density's absolute value adds up to 1.10 μB per formula unit, and the moments within atomic spheres, without their signs, to 0.10. Before it's relaxed, this state lies 13.7 meV per atom below the one without spin. DFT often gives a metal weak moments that the real one lacks, so this one's may not be real."]}, "run_times": {"relaxation_and_ground_state": ["The learned potential PET-MAD, first guess at the structure, which DFT may not use (4 atoms): 11 s on 4 vCPUs (AMD EPYC).", "r²SCAN single point, 10 runs: from 6 s (4 atoms, 256 k-points, light settings) to 92 s (8 atoms, 128 k-points, spin-polarised, light settings) on 4 vCPUs (AMD EPYC), summing to 5.5 min.", "r²SCAN single point, 3 runs (8 atoms, 128 k-points, spin-polarised, light settings): 21 to 33 s each on 16 vCPUs (AMD EPYC), summing to 86 s.", "r²SCAN relaxation, 3 runs (4 atoms): from 16 s (338 k-points, spin-polarised, 2 steps) to 26 s (1,728 k-points, 5 steps) on 16 vCPUs (AMD EPYC), summing to 63 s.", "r²SCAN single point, 13 runs: from 8 s (4 atoms, 128 k-points, light settings) to 11 min (8 atoms, 968 k-points, spin-polarised) on 4 vCPUs (Intel Xeon), summing to 22 min.", "r²SCAN relaxation (8 atoms, 169 k-points, spin-polarised, 5 steps): 82 s on 4 vCPUs (Intel Xeon).", "r²SCAN relaxation (8 atoms, 968 k-points, spin-polarised, 4 steps): 3.1 min on 16 vCPUs (Intel Xeon).", "r²SCAN single point with band energies (8 atoms, 968 k-points, bands at 88 k-points, spin-polarised): 12 min on 4 vCPUs (Intel Xeon).", "Together these used 4.2 vCPU-hours."]}}